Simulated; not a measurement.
{"formula": "BiScS3", "space_group": "R3c", "property": "band gap under pressure", "method": {"name": "r²SCAN, from cells of slightly less and more volume with the shape and atoms relaxed, at 0 K", "program": "dft", "known_error": "In our tests of r²SCAN on nine mostly stiff crystals without moments, the gap's dE/d ln V was on average 1.0 eV from the measured one and its dE/dP 7 meV per GPa, though a soft crystal's error per GPa can be many times that."}, "notes": ["The slopes leave out spin–orbit coupling, which can change them.", "The remaining notes are on the crystal's structure and ground state.", "Without spin–orbit coupling, the gap in r²SCAN of a compound of Pb, Bi or Po can be far wider than the real one, as it is in PbTe and Bi₂Te₃.", "With spin–orbit coupling a gap in r²SCAN is usually too narrow, so it needn't be nearer the real one than the gap without."], "caution": "Some of these results are doubtful; see the notes after them.", "values": {"gap_slope_with_pressure_meV_per_GPa": -3.4, "gap_slope_with_log_volume_eV": 0.21, "least_direct_gap_slope_with_log_volume_eV": 0.22, "hydrostatic_bulk_modulus_GPa": 62.4}, "structure": {"cell": {"a": 6.83, "c": 17.834}, "sites": [["Bi", "6a", 0, 0, 0], ["Sc", "6a", 0, 0, 0.1996], ["S", "18b", 0.0614, 0.3481, 0.2727]], "relaxed_in": "r²SCAN", "starting_structure": "a calculated one, made by putting other elements into a structure from the Materials Project or the Crystallography Open Database and relaxing it with the learned potential PET-OMat"}, "ground_state": {"method": "r²SCAN", "program": "dft", "energy_above_hull_meV_per_atom": 38, "band_gap_eV": 1.89, "band_gap_with_spin_orbit_eV": 1.23, "magnetic_order": "none"}, "notes_on_the_results": {"notes": ["With 2% less and more volume (steps of 0.02 in ln V), and the shape and atoms relaxed, the pressure changes by +1.34 and −1.16 GPa, which is a bulk modulus of 62.4 GPa. Each 1% of volume changes a by 0.28% and c by 0.44%.", "The r²SCAN gap changes by −3 meV when squeezed and by +6 meV when stretched, so dE/d ln V is 0.21 eV and dE/dP is −3.4 meV per GPa. The two sides differ, so that slope is rough.", "The least direct gap changes by −3 meV when squeezed and by +6 meV when stretched, so its dE/d ln V is 0.22 eV and its dE/dP is −3.6 meV per GPa. The two sides differ, so that slope is rough.", "A slope of under 1 eV in the volume is within the method's error, so even its sign is unsure."]}, "run_times": {"this_property": ["r²SCAN relaxation in a fixed cell, 5 runs (10 atoms, 196 k-points): from 11 s to 20 s (both of those: 4 steps) on 16 vCPUs (AMD EPYC), summing to 70 s.", "r²SCAN single point with band energies, 3 runs (10 atoms, 50 k-points, bands at 31 k-points): 17 to 19 s each on 4 vCPUs (AMD EPYC), summing to 54 s.", "Together these used 22 vCPU-minutes."]}}